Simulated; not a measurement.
{"formula": "GaF3", "space_group": "R-3c", "property": "thermal expansion", "method": {"name": "the quasi-harmonic approximation to first order (Grüneisen's relation), by finite displacements in r²SCAN", "program": "The DFT code for the forces and stresses, with our own scripts for the phonons and their sums", "known_error": "In our test of r²SCAN on 31 insulators without moments, mostly simple and all bonded in three dimensions, the mean coefficient near 300 K was typically 9% from the measured one, and nine in ten were within 20%, while the seven whose axes were compared, all uniaxial, were typically 1 × 10⁻⁶/K off along an axis and 4 at worst, which a crystal that expands more may exceed."}, "notes": ["The phonons are frozen waves at 2 special wavevectors, in supercells of up to 32 atoms, with the crystal pulled and pushed by up to 0.8%.", "The modes and the stiffness are kept as at 0 K, so above 300 K a real crystal's coefficient usually rises further than these do.", "The full quasi-harmonic approximation, which lets the crystal soften as it swells, tends to overshoot in insulators. Here the full approximation takes each frequency as a straight line in the strain. In our test on seven cubic crystals, a fifth to a third of its rise over the first-order value came from that simplification.", "The listed modes are at the volume of 0 K, and their Grüneisen parameters are for pressure from all sides. A single mode's is less sure than a group's, above all at a low frequency.", "Left out are defects, melting and other changes of phase, and any anharmonicity beyond the modes' shift with strain.", "A mean coefficient is over the directions, and at one temperature unless a range is named. The bulk moduli are Reuss's bound. Those at 0 and 300 K are the static lattice's at those temperatures' volumes, so they have only the softening that comes from swelling. The modes are grouped by frequency, and their Grüneisen parameters are weighted by heat capacity. Those, the thermal pressures and any compliances are at the volume of 0 K with zero-point motion, and the mean coefficient is the thermal pressure over three times the modulus there.", "Wavevectors q are in the reciprocal axes of the conventional cell.", "The remaining notes are on the crystal's structure and ground state.", "The gap of a halide in r²SCAN is typically 25 to 35% too narrow, by our tests."], "caution": "Some of these results are doubtful; see the notes after them.", "values": {"mean_linear_expansion_at_300_K_1e-6_per_K": 19.1, "expansion_by_axis_at_300_K_1e-6_per_K": {"a": 28, "b": 28, "c": 1.9}, "thermal_pressure_by_axis_at_300_K_MPa_per_K": {"a": 1.9, "b": 1.9, "c": 2.3}, "compliances_at_0_K_per_TPa": {"S11 + S12": 20.1, "S13": -5.08, "S33": 9.5}, "mean_linear_expansion_by_temperature_1e-6_per_K": {"100 K": 8.5, "200 K": 16.1, "300 K": 19.1, "400 K": 20, "500 K": 21, "700 K": 22, "1000 K": null, "1300 K": null}, "mean_linear_expansion_from_300_to_1000_K_1e-6_per_K": null, "fully_quasi_harmonic_expansion_at_300_K_1e-6_per_K": 21, "mean_gruneisen_parameter_at_300_K": 0.67, "mean_frequency_by_third_of_the_modes_cm-1": {"lowest": 150, "middle": 281, "highest": 510}, "gruneisen_parameter_by_third_of_the_modes": {"lowest": 0.7, "middle": 0.8, "highest": 0.5}, "part_of_mean_expansion_by_third_of_the_modes_1e-6_per_K": {"lowest": 7.3, "middle": 8.4, "highest": 3.3}, "thermal_pressure_at_300_K_MPa_per_K": 1.9, "zero_point_swelling_percent_of_volume": 1.29, "volume_at_300_K_Å3_per_atom": 11.79, "density_at_300_K_g_per_cm3": 4.46, "static_bulk_modulus_GPa": 37, "bulk_modulus_at_0_K_GPa": 34, "bulk_modulus_at_300_K_GPa": 32, "heat_capacity_at_constant_pressure_at_300_K_J_per_K_mol_atoms": 20.5, "specific_heat_at_300_K_J_per_g_K": 0.647, "calculated_wavevectors": [{"at": "q = (0, 0, 3/4)", "percent_of_zone": 25.0, "modes_as_cm-1_and_gruneisen_parameter": [[73, 0.4], [73, 0.4], [102, 0.8], [146, 2.0], [146, 2.0], [194, 0.19], [194, 0.19], [215, 0.9], [228, 0.22], [228, 0.22], [234, 2.21], [291, 0.82], [323, 0.52], [326, 0.86], [326, 0.86], [345, 0.72], [345, 0.72], [360, 1.06], [448, 0.52], [448, 0.52], [550, 0.34], [550, 0.34], [662, 0.07], [663, 0.23]]}, {"at": "q = (0, 1/2, 1/4)", "percent_of_zone": 75.0, "modes_as_cm-1_and_gruneisen_parameter": [[102, 0.9], [107, 0.3], [134, -0.1], [156, 1.1], [165, 0.7], [178, 0.92], [179, 0.51], [196, 0.38], [228, 1.03], [233, 0.02], [256, 0.8], [270, 1.19], [270, 0.79], [288, 1.08], [330, 1.16], [366, 0.73], [369, 0.79], [403, 0.79], [450, 0.51], [515, 0.41], [528, 0.33], [544, 0.3], [631, 0.1], [644, 0.08]]}]}, "measured": ["The measured bulk modulus is 28 GPa, by high-pressure x-ray diffraction (Jørgensen et al., 2017).", "Measured: density 4.47 g/cm³ (trigonal, heated in F2 at 630 C).", "Measured: density 4.47 g/cm³ (298 K).", "Measured: heat capacity 89.01 J/(mol K) (298 K).", "Measured: heat capacity 88.8 J/(mol K).", "Measured: volume 11.77 Å³/atom (293 K, diffraction)."], "structure": {"cell": {"a": 4.936, "c": 13.1}, "sites": [["Ga", "6b", 0, 0, 0], ["F", "18e", 0.3805, 0, 0.25]], "relaxed_in": "r²SCAN", "starting_structure": "a measured one from the Crystallography Open Database"}, "ground_state": {"method": "r²SCAN", "program": "dft", "energy_above_hull_meV_per_atom": 0, "magnetic_order": "none"}, "notes_on_the_results": {"notes": ["As a check, a set that samples the zone more coarsely (2 special wavevectors, in supercells of up to 16 atoms) gives a mean coefficient of 18.9 × 10⁻⁶/K and a mean Grüneisen parameter of 0.67, both at 300 K. Along an axis the two sets' coefficients differ by up to 2.2 × 10⁻⁶/K. Both sets were chosen from the lattice alone, since none of the learned potentials could guide the choice.", "By 1000 K its length along an axis has changed by over 1.7%, beyond which this first-order theory isn't trusted. At face value, and if the crystal stays solid, its mean coefficients in 10⁻⁶/K are 22.0 at 1000 K, 22.2 at 1300 K and an average of 21.3 from 300 to 1000 K, none of which is counted as a result.", "In the coarser set of wavevectors, the Grüneisen parameters of the groups of modes differ by up to 0.03, and their mean frequencies by up to 1%.", "Modes with a negative Grüneisen parameter cancel under 1% of what the rest adds to the mean coefficient. In the coarser set that share is 3%.", "In DFT the crystal has no imaginary mode at the wavevectors that were calculated for these numbers, at the volume that it has at rest. But in the learned potentials PET-OMAD, PET-MAD and PET-OMat, which relax the structure in place of DFT, the crystal has imaginary modes of 36i, 46i and 38i cm⁻¹ at rest or under a slight strain. None of the distortions that DFT tried, which a separate search in learned potentials chose and which were frozen in with nothing relaxed, lowers its energy by as much as 0.3 meV per atom. If it has a very soft mode after all, so few wavevectors miss what that adds.", "A separate calculation of its harmonic spectrum, by frozen waves, found no imaginary mode at its own wavevectors."]}, "run_times": {"this_property": ["The learned potential PET-OMAD, relaxation, and quasi-harmonic phonons in supercells (8-atom unit cell): 2.1 min on 4 vCPUs (Intel Xeon).", "The learned potential PET-MAD, relaxation, and quasi-harmonic phonons in supercells (8-atom unit cell): 2.3 min on 4 vCPUs (Intel Xeon).", "The learned potential PET-OMat, relaxation, and quasi-harmonic phonons in supercells (8-atom unit cell): 2.1 min on 4 vCPUs (Intel Xeon).", "The learned potential PET-MAD, search for soft phonons and shears in small supercells, with nothing relaxed (8-atom unit cell, 9 irreducible q-points): 23 s on 4 vCPUs (Intel Xeon).", "The learned potential PET-OMat, search for soft phonons and shears in small supercells, with nothing relaxed (8-atom unit cell, 9 irreducible q-points): 21 s on 4 vCPUs (Intel Xeon).", "r²SCAN single point, 96 runs: from 5 s (8 atoms, 320 k-points) to 39 s (32 atoms, 24 k-points) on 4 vCPUs (Intel Xeon), summing to 38 min.", "r²SCAN single point, 11 runs: from 7 s (16 atoms, 210 k-points) to 19 s (32 atoms, 30 k-points) on 16 vCPUs (Intel Xeon), summing to 2.5 min.", "Together these used 3.7 vCPU-hours."]}}